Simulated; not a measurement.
{"formula": "Y2In", "space_group": "P6_3/mmc", "property": "a calculation that gave no result", "of": {"calculation": "magnetocrystalline anisotropy", "settings": {"functional": "r2SCAN", "self-consistent": false}}, "method": {"name": "magnetocrystalline anisotropy, for the crystal as relaxed in r²SCAN", "program": "dft"}, "caution": "The crystal's structure or ground state is in some doubt; see the notes after the results.", "structure": {"cell": {"a": 5.39, "c": 6.775}, "sites": [["Y", "2a", 0, 0, 0], ["Y", "2c", "1/3", "2/3", 0.25], ["In", "2d", "1/3", "2/3", 0.75]], "relaxed_in": "r²SCAN", "starting_structure": "a measured one from the Crystallography Open Database"}, "ground_state": {"method": "r²SCAN", "program": "dft", "energy_above_hull_meV_per_atom": 0, "magnetic_order": "ferromagnetic"}, "notes_on_the_results": {"notes": ["The anisotropy is not settled, since the spins' response to spin–orbit coupling could not be solved.", "The remaining notes are on the crystal's structure and ground state.", "DFT often gives a metal weak moments that the real one lacks, so this one's may not be real."]}, "run_times": {"this_calculation": ["r²SCAN single point with force-theorem magnetic anisotropy, stopped by an error (6 atoms, 294 k-points, spin-polarised): 9 s on 16 vCPUs (AMD EPYC)."]}}